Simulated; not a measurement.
{"formula": "Sc2Te3", "space_group": "Fddd", "property": "barrier to an ion's migration", "of": {"ion": "Sc", "charge": 3, "mechanism": "interstitial", "path": "the easiest that leads in all three directions"}, "method": {"name": "r²SCAN+rVV10 in a supercell, on paths from nudged elastic bands in the learned potential PET-MAD", "program": "The DFT code, with UPET 0.3.1 and ASE 3.30 for the paths", "known_error": "For insulators' own interstitials we have compared only four barriers with measurements, and plain r²SCAN was 0.2 to 0.4 eV too low for F in three fluorites, and 0.06 for Ag in AgBr; the highest of those barriers is about 1.0 eV."}, "notes": ["The barrier is the least energy, above the lowest form of one isolated interstitial, at which the hops that were found join into one network in three directions. The energy to make the interstitial, its binding to other defects, and zero-point motion are left out.", "The potential's own figures, the hops' lengths and the size corrections come from structures that the learned potential PET-MAD relaxed and DFT didn't. The potential was trained on r²SCAN, and has no notion of charge.", "Each energy has its own size correction, for the strain between the defect and its periodic copies, which the potential finds in a cell of 240 atoms.", "The limiting hop is that of DFT's path, and needn't be the one that sets the potential's own barrier.", "The search follows a limited number of forms and hops, and can miss a lower path.", "Fixed settings of the search for hops, unless a run says otherwise: BFGS relaxes the defect's forms to 0.015 eV/Å or for 150 steps, whichever comes first. Each hop is first relaxed halfway along, in up to 5 of the roomiest ways past the atoms in between. Only hops that may bear on a barrier, and a few more, get a band, by one of those ways. Another way gets one only if its middle lies below that band's top, so a lower way can be missed. A band starts with 5 to 9 images between its ends, and has springs of 1 eV/Å² and the improved tangent. FIRE moves it to 0.3 eV/Å or for 25 steps, and then, with its top image climbing and looser limits for the others, to 0.04 eV/Å or for 80 steps. A band that passes a resting place is split there. A top image that hasn't settled is then moved on its own, by BFGS. A hop is given up if its ends relax to other places, if over 0.12 eV/Å is left on its top image, or if an atom jumps over 2.2 Å between images. In a larger cell BFGS relaxes each form and saddle to 0.01 eV/Å or for 110 steps, with a saddle kept from moving along its band. Any band still running 120 minutes into the search is stopped, and so is any relaxation at 180 minutes.", "Fixed settings of DFT's correction of a hop: it takes up to 10 quasi-Newton steps, which start from the potential's force constants and move no atom over 0.2 Å. They end once the next is predicted to change the energy by under 0.02 eV, or 0.06 after the last that is allowed, and that change is added. A saddle whose first forces reach 0.15 eV/Å (rms) is also tested by a step off it, if any step is left.", "The values leave out spin–orbit coupling.", "The remaining notes are on the crystal's structure and ground state.", "With spin–orbit coupling a gap in r²SCAN+rVV10 is usually too narrow, so it needn't be nearer the real one than the gap without."], "caution": "The crystal's structure or ground state is in some doubt; see the notes after the results.", "values": {"barrier_in_all_three_directions_eV": 1.95, "hops_calculated_in_DFT": [{"between": "two like interstitial sites", "length_Å": 4.14, "direction": "along c", "saddle_above_the_lowest_form_eV": 1.9}, {"between": "two like interstitial sites", "length_Å": 4.11, "saddle_above_the_lowest_form_eV": 1.95}], "neighbours_of_the_moving_ion": {"at_the_limiting_saddle": "4 Te at 2.66 to 2.85 Å and 2 Sc at 3.30 Å", "nearest_other_atom_there": "Te at 4.11 Å", "nearest_Te_there_had_they_not_moved": "2.21 to 3.09 Å"}, "size_correction_in_the_barrier_eV": 0.03, "by_the_learned_potential_alone": {"barrier_in_all_three_directions_eV": 1.93, "energies_along_the_limiting_hop_without_size_correction_eV": [0.0, 0.25, 1.01, 1.82, 1.88, 1.58, 0.8, 0.2, 0.0], "limiting_hop_bows_by_Å": 0.7}}, "structure": {"origin_choice": 2, "cell": {"a": 8.255, "b": 11.661, "c": 24.681}, "sites": [["Sc", "16g", 0.125, 0.125, 0.0428], ["Sc", "16g", 0.125, 0.125, 0.3746], ["Te", "16e", 0.378, 0.125, 0.125], ["Te", "32h", 0.1247, 0.3749, 0.5419]], "relaxed_in": "r²SCAN+rVV10", "starting_structure": "a measured one from the Crystallography Open Database"}, "ground_state": {"method": "r²SCAN+rVV10", "program": "dft", "energy_above_hull_meV_per_atom": 0, "magnetic_order": "none"}, "notes_on_the_results": {"notes": ["The supercell has 60 atoms and repeats every 11.7 Å, with the crystal's lattice held. The interstitial is made by adding Sc³⁺, against a uniform background charge, so no polaron goes with it. The crystal's gap is too narrow to tell whether the interstitial keeps that charge, or passes some of it to the bands.", "As the potential relaxes it, without DFT, the interstitial is at (0.62, 0.13, 0.04), with 6 Te at 2.91 Å and 9 Sc at 4.17 to 4.22 Å.", "On the potential's interstitial and saddle, r²SCAN+rVV10 found forces of 0.08 eV/Å (rms). Relaxing them in r²SCAN+rVV10 moved atoms by up to 0.08 Å. That took 1 step for the interstitial and 1 step for the saddle.", "Of 7 candidate hops, the potential has a finished band for each. With no correction for the cell's size, it has the limiting hop's top at 1.88 eV. The lowest hops that this calculation left to the potential are one in which 2 atoms move, but not in step, by 4.12 and 4.12 Å, with its top at 2.12 eV; one in which 2 atoms move, but not in step, by 4.13 and 4.13 Å, at 2.13 eV; one in which 2 atoms move, but not in step, by 4.12 and 4.11 Å, at 3.05 eV.", "The easiest path, which crosses the crystal along ⟨110⟩, or along a like direction in a separate row, takes 1.93 eV, by a calculation that rests partly on structures which only the potential relaxed.", "In the supercell the potential has 1.88 eV for the saddle that limits its own easiest path, and on the same structures, with no atom moved, a second potential, PET-OMat, has 1.84 eV.", "The remaining notes are on the crystal's structure and ground state.", "In r²SCAN+rVV10, a gap as narrow as this crystal's is often half the real one, or less."]}, "run_times": {"this_property": ["The learned potential PET-MAD, relaxations and nudged elastic bands for an interstitial's hops, then single points of the smaller cell in PET-OMat (61 atoms, at least 7 paths, minima and saddles relaxed again with 241 atoms): 19 min on 16 vCPUs (AMD EPYC).", "The learned potential PET-MAD, finite-difference Hessian to precondition DFT's steps, 3 runs (61 atoms): 29 to 43 s each on 4 vCPUs, summing to 1.7 min.", "r²SCAN+rVV10 single point, 6 runs (61 atoms, 3 k-points, charged cell): 15 to 19 s each on 16 vCPUs (AMD EPYC), summing to 1.7 min.", "Together these used 5.8 vCPU-hours."]}}